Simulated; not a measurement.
{"material": "amorphous SiO₂/largely crystalline HfO₂ with an oxide layer of 75% V and 25% Mg", "family": "dipole layers between amorphous silica and largely crystalline hafnia", "design": {"dopant": "Mg", "codopant": "V", "share": 75}, "added_cations_1e14_per_cm2": {"Mg": 1.81, "V": 5.44}, "method": "Learned potentials made this structure. NEP89 quenched the two films, and PET-MAD relaxed them, and then, with every mass set to 25 u, melted the middle of the stack at 5000 K, held it at 3200 K for 4.5 ps, cooled it to 1400 K in 9 ps and then to 100 K, and relaxed it. r²SCAN at 500 eV (PAW, Γ point, dipole correction) then relaxed it for up to 12 steps, towards 0.12 eV/Å. Atoms tagged 0 stayed where the potentials put them, and those tagged 2 moved as one body. The undoped stacks' and crystalline oxides' values were calculated beforehand in the DFT code, with the same PAW files. A threshold shift is the vacuum step of a blank, which is the same stack with a layer of HfO₂, less this stack's.", "check_against_measurements": "This method missed its check: for six elements, differences between mean shifts were 0.32 V off, where 0.25 was allowed and predicting no change gives 0.44. That supports a large change's direction, and not its size. The other quantities are unchecked. No measured shift was compared for V.", "limits": "There is no silicon channel, gate metal or fixed charge, and the layer was put at the interface by hand. The potentials have no explicit long-range electrostatics. PET-MAD's energies favour large dipoles more than r²SCAN's do, so it probably exaggerates differences between layers. The slab's free faces can set its gap. The melt's height is fixed by an assumed volume for each oxide, which the added thickness mostly repeats.", "note": "This is one small glass. Its step scatters from glass to glass by 0.6 to 1.2 V, depending on the layer, so only the mean of many is a prediction. A state's shares are as the DFT code divides it among the atoms, and another division would give other shares.", "zero_of_the_shifts": "The blank only adds HfO₂ to HfO₂, which should shift nothing, yet its vacuum step lies 0.26 ± 0.05 V from that of the stack with no layer, for an unknown cause. So the zero of these shifts is unsure by about that much, and those from the blank were mostly more negative than the measured ones. This layer's mean shift is negative from the blank and positive from the stack with no layer, so the calculation doesn't show which way it moves a threshold.", "threshold_shift_of_all_cells_V": {"mean": -0.154, "standard_error": 0.07, "cells": 122, "mean_from_the_stack_with_no_layer": 0.121}, "r2SCAN": {"vacuum_step_hafnia_less_silica_eV": -0.758, "slab_gap_eV": 1.465, "highest_filled_state_shares": {"O": 0.96, "Si": 0.0, "Hf": 0.01, "V": 0.03, "Mg": 0.01}, "lowest_empty_state_shares": {"O": 0.26, "Si": 0.0, "Hf": 0.03, "V": 0.71, "Mg": 0.0}, "threshold_shift_V": -1.067, "largest_force_left_eV_per_angstrom": 0.101, "dopants": {"Mg": {"effective_coordination_number": 4.84, "oxygen_bond_angstrom": 2.008, "share_of_its_oxygens_on_Si": 0.0, "share_of_its_oxygens_on_Hf": 0.75}, "V": {"effective_coordination_number": 3.74, "oxygen_bond_angstrom": 1.712, "share_of_its_oxygens_on_Si": 0.09, "share_of_its_oxygens_on_Hf": 0.65}}, "Si_O_Si_bridges": 45, "oxygens_on_one_Si": 5, "O_O_bonds": 0}, "structure_from_the_learned_potentials": {"cell_angstrom": [10.5, 10.5, 30.0], "elements": "O Si O O O O O O Si Si O O O Si O O O Si O O Si O O O Si Si O Si Si Si Si O O O O O O Si Si O Si O Si O O O O O Si Si O O O Si O O O Si O O Si O Si O O Si Si O O O O O Hf O O O Hf O O O O O O O O O Hf O Hf O O O O O O O Hf O O O O O Hf O Hf O O O Hf O Hf Hf Hf O O O Hf O Hf Hf O O O Hf Hf O Hf O Hf O O Hf O O O Hf O Hf Hf Hf O Hf O O V O O O O Mg O O O O O Mg O O V O V O O V V O O O V", "tags": "1100001100011111010100011011000110001000100101011100010010010101011010002121112222112222121221221112211112122222121211112112212221221111121221111111111111111111111111111", "positions_angstrom": [[10.03, 5.896, 16.67], [0.394, 1.568, 9.182], [7.84, 9.416, 5.95], [8.157, 5.403, 7.74], [1.144, 0.239, 6.197], [3.814, 4.537, 5.938], [6.674, 8.66, 10.488], [6.938, 0.832, 9.888], [5.002, 1.686, 6.473], [2.759, 5.348, 6.9], [5.724, 2.92, 5.727], [4.215, 1.457, 12.38], [4.596, 10.254, 10.301], [4.269, 10.393, 11.912], [9.975, 6.728, 11.985], [4.789, 4.268, 12.527], [7.448, 3.324, 9.248], [9.59, 5.164, 11.788], [1.737, 1.59, 8.319], [4.118, 0.742, 18.908], [8.158, 5.497, 6.112], [0.932, 2.723, 5.999], [3.029, 6.828, 6.319], [9.301, 4.926, 10.14], [9.646, 8.32, 12.068], [9.995, 9.21, 9.003], [9.753, 8.76, 10.488], [0.177, 2.515, 12.142], [6.322, 9.556, 6.516], [4.019, 7.942, 6.934], [8.679, 4.283, 8.79], [5.088, 5.683, 10.332], [9.214, 2.093, 12.573], [1.177, 5.092, 6.799], [6.14, 9.698, 8.134], [0.122, 8.522, 5.954], [2.752, 9.838, 12.12], [4.744, 5.787, 8.796], [5.435, 4.437, 6.181], [9.903, 0.354, 9.052], [4.729, 5.797, 11.948], [5.652, 0.36, 5.856], [0.051, 3.935, 6.577], [6.534, 2.439, 12.848], [9.838, 3.474, 7.972], [5.239, 2.804, 10.456], [8.956, 8.503, 7.99], [0.349, 4.144, 12.204], [1.508, 10.323, 13.061], [6.264, 2.227, 9.38], [4.578, 7.365, 8.371], [5.369, 8.294, 6.102], [9.338, 4.465, 5.623], [6.531, 8.35, 12.103], [8.583, 6.984, 5.712], [2.973, 9.179, 6.844], [0.407, 2.368, 10.485], [1.333, 9.26, 6.801], [5.412, 1.902, 8.018], [1.894, 4.75, 15.071], [9.041, 8.372, 6.368], [5.888, 6.887, 12.41], [1.845, 1.586, 6.699], [8.097, 8.49, 12.602], [5.596, 4.886, 7.743], [5.194, 2.756, 12.094], [6.086, 9.944, 9.714], [3.397, 1.702, 6.29], [0.199, 9.365, 12.796], [3.217, 5.222, 8.483], [0.969, 8.95, 8.358], [6.674, 5.241, 5.482], [6.516, 7.74, 24.091], [1.852, 7.169, 17.598], [10.472, 6.001, 24.464], [0.003, 8.565, 16.027], [8.05, 9.489, 18.941], [9.535, 2.397, 20.701], [2.414, 9.497, 24.512], [5.219, 9.489, 24.461], [2.733, 4.242, 22.688], [0.014, 4.253, 22.501], [4.304, 5.771, 17.234], [6.741, 2.636, 20.416], [2.415, 5.991, 24.506], [7.989, 0.743, 22.7], [6.515, 0.74, 24.088], [7.661, 9.494, 24.518], [0.309, 3.914, 19.662], [0.02, 0.744, 22.504], [6.657, 9.322, 20.457], [10.465, 2.504, 24.455], [2.739, 0.742, 22.696], [4.031, 6.096, 20.818], [5.27, 7.734, 22.503], [7.992, 7.747, 22.707], [5.376, 7.771, 20.4], [4.232, 2.402, 20.905], [7.331, 9.838, 16.973], [5.262, 4.239, 22.495], [2.409, 2.496, 24.506], [7.007, 0.704, 19.092], [8.1, 3.095, 13.86], [9.446, 0.569, 18.796], [3.134, 2.446, 18.517], [0.022, 7.758, 22.512], [1.391, 9.463, 20.013], [7.986, 4.248, 22.695], [3.853, 5.991, 22.978], [7.656, 2.493, 24.506], [9.104, 5.997, 22.991], [1.265, 4.246, 24.084], [2.947, 5.926, 18.959], [5.268, 0.736, 22.5], [2.38, 1.597, 16.77], [5.218, 5.985, 24.456], [5.493, 0.736, 20.412], [7.516, 1.051, 14.824], [0.237, 7.825, 20.401], [8.21, 2.374, 18.903], [5.214, 2.492, 24.454], [9.378, 9.444, 20.835], [1.201, 1.411, 12.733], [1.271, 7.747, 24.094], [1.266, 0.746, 24.089], [9.066, 6.55, 20.771], [3.855, 9.492, 22.983], [7.661, 5.99, 24.516], [9.099, 2.497, 22.981], [7.256, 2.163, 17.084], [10.471, 9.505, 24.475], [3.849, 2.493, 22.977], [10.016, 3.104, 18.0], [9.78, 8.073, 18.595], [4.613, 3.041, 17.159], [0.426, 4.163, 16.288], [1.714, 4.264, 18.131], [6.511, 4.241, 24.083], [0.175, 0.645, 20.359], [9.108, 9.497, 22.995], [2.74, 7.745, 22.7], [5.422, 4.104, 20.464], [1.494, 2.149, 19.813], [8.786, 4.518, 19.462], [5.497, 4.492, 17.06], [3.59, 7.09, 14.916], [6.585, 5.906, 20.895], [4.179, 9.464, 20.878], [5.466, 9.506, 12.631], [3.146, 9.522, 19.101], [3.244, 6.245, 12.359], [3.828, 4.165, 19.293], [6.452, 4.68, 18.633], [3.082, 9.514, 17.005], [1.135, 5.982, 20.042], [3.683, 7.614, 16.723], [9.61, 3.315, 15.168], [1.156, 7.083, 14.006], [3.161, 0.312, 15.951], [7.186, 7.397, 18.892], [6.724, 0.777, 16.215], [4.872, 0.598, 15.758], [8.356, 4.735, 12.719], [7.8, 5.972, 19.699], [2.462, 6.187, 14.064], [4.077, 7.766, 18.835], [2.164, 10.369, 14.566], [6.407, 4.506, 15.711], [0.173, 7.45, 17.126]]}, "structure_after_r2SCAN": {"cell_angstrom": [10.5, 10.5, 30.0], "elements": "O Si O O O O O O Si Si O O O Si O O O Si O O Si O O O Si Si O Si Si Si Si O O O O O O Si Si O Si O Si O O O O O Si Si O O O Si O O O Si O O Si O Si O O Si Si O O O O O Hf O O O Hf O O O O O O O O O Hf O Hf O O O O O O O Hf O O O O O Hf O Hf O O O Hf O Hf Hf Hf O O O Hf O Hf Hf O O O Hf Hf O Hf O Hf O O Hf O O O Hf O Hf Hf Hf O Hf O O V O O O O Mg O O O O O Mg O O V O V O O V V O O O V", "tags": "1100001100011111010100011011000110001000100101011100010010010101011010002121112222112222121221221112211112122222121211112112212221221111121221111111111111111111111111111", "positions_angstrom": [[10.287, 5.754, 16.358], [0.41, 1.556, 9.202], [7.84, 9.416, 5.95], [8.157, 5.403, 7.74], [1.144, 0.239, 6.197], [3.814, 4.537, 5.938], [6.656, 8.666, 10.471], [6.962, 0.831, 9.874], [5.002, 1.686, 6.473], [2.759, 5.348, 6.9], [5.724, 2.92, 5.727], [4.179, 1.452, 12.364], [4.596, 10.296, 10.244], [4.216, 10.408, 11.837], [9.932, 6.738, 11.988], [4.81, 4.277, 12.52], [7.448, 3.324, 9.248], [9.567, 5.171, 11.777], [1.737, 1.59, 8.319], [4.422, 0.586, 18.572], [8.158, 5.497, 6.112], [0.932, 2.723, 5.999], [3.029, 6.828, 6.319], [9.291, 4.935, 10.134], [9.611, 8.328, 12.06], [9.995, 9.21, 9.003], [9.734, 8.756, 10.48], [0.104, 2.525, 12.14], [6.322, 9.556, 6.516], [4.019, 7.942, 6.934], [8.679, 4.283, 8.79], [5.2, 5.636, 10.29], [9.098, 2.162, 12.419], [1.177, 5.092, 6.799], [6.14, 9.698, 8.134], [0.122, 8.522, 5.954], [2.67, 9.893, 11.934], [4.744, 5.787, 8.796], [5.435, 4.437, 6.181], [9.903, 0.354, 9.052], [4.782, 5.776, 11.873], [5.652, 0.36, 5.856], [0.051, 3.935, 6.577], [6.479, 2.404, 12.961], [9.838, 3.474, 7.972], [5.274, 2.779, 10.49], [8.956, 8.503, 7.99], [0.32, 4.159, 12.189], [1.486, 10.326, 12.979], [6.273, 2.223, 9.382], [4.578, 7.365, 8.371], [5.369, 8.294, 6.102], [9.338, 4.465, 5.623], [6.501, 8.364, 12.08], [8.583, 6.984, 5.712], [2.973, 9.179, 6.844], [0.463, 2.353, 10.5], [1.333, 9.26, 6.801], [5.412, 1.902, 8.018], [2.116, 4.611, 14.766], [9.041, 8.372, 6.368], [5.888, 6.888, 12.376], [1.845, 1.586, 6.699], [8.06, 8.512, 12.591], [5.596, 4.886, 7.743], [5.191, 2.739, 12.126], [6.093, 9.96, 9.703], [3.397, 1.702, 6.29], [0.186, 9.347, 12.784], [3.217, 5.222, 8.483], [0.969, 8.95, 8.358], [6.674, 5.241, 5.482], [6.838, 7.593, 23.731], [2.123, 7.036, 17.269], [10.794, 5.854, 24.104], [0.208, 8.477, 15.744], [8.346, 9.331, 18.57], [9.822, 2.249, 20.35], [2.736, 9.351, 24.151], [5.541, 9.342, 24.1], [3.055, 4.095, 22.327], [0.335, 4.106, 22.141], [4.584, 5.611, 16.845], [7.034, 2.482, 20.019], [2.737, 5.845, 24.145], [8.311, 0.596, 22.34], [6.837, 0.594, 23.727], [7.983, 9.347, 24.157], [0.587, 3.768, 19.352], [0.342, 0.598, 22.144], [6.961, 9.184, 20.092], [10.787, 2.358, 24.095], [3.061, 0.596, 22.336], [4.344, 5.964, 20.467], [5.592, 7.588, 22.142], [8.313, 7.6, 22.346], [5.689, 7.619, 20.041], [4.523, 2.264, 20.516], [7.604, 9.59, 16.642], [5.584, 4.092, 22.134], [2.731, 2.35, 24.146], [7.291, 0.551, 18.687], [8.07, 3.171, 13.864], [9.746, 0.406, 18.439], [3.441, 2.314, 18.285], [0.343, 7.612, 22.151], [1.695, 9.323, 19.682], [8.307, 4.102, 22.334], [4.175, 5.845, 22.618], [7.978, 2.347, 24.146], [9.425, 5.85, 22.63], [1.587, 4.099, 23.724], [3.222, 5.782, 18.625], [5.59, 0.589, 22.139], [2.675, 1.501, 16.532], [5.54, 5.838, 24.096], [5.816, 0.58, 20.042], [7.745, 0.695, 14.471], [0.551, 7.688, 20.056], [8.51, 2.201, 18.498], [5.536, 2.346, 24.093], [9.686, 9.299, 20.489], [1.102, 1.409, 12.776], [1.593, 7.6, 23.734], [1.588, 0.599, 23.729], [9.383, 6.391, 20.427], [4.176, 9.346, 22.623], [7.983, 5.843, 24.155], [9.421, 2.351, 22.621], [7.618, 1.987, 16.649], [10.793, 9.358, 24.115], [4.171, 2.346, 22.616], [10.328, 2.929, 17.68], [10.076, 7.905, 18.268], [4.951, 2.894, 16.856], [0.662, 4.006, 15.997], [2.002, 4.129, 17.834], [6.833, 4.095, 23.722], [0.464, 0.493, 20.006], [9.429, 9.351, 22.635], [3.062, 7.598, 22.339], [5.749, 3.969, 20.104], [1.785, 2.013, 19.507], [9.066, 4.371, 19.069], [5.78, 4.349, 16.718], [3.796, 6.95, 14.602], [6.91, 5.755, 20.556], [4.494, 9.302, 20.521], [5.382, 9.488, 12.577], [3.448, 9.369, 18.777], [3.247, 6.205, 12.093], [4.154, 4.058, 18.943], [6.725, 4.572, 18.267], [3.334, 9.376, 16.724], [1.444, 5.841, 19.738], [3.954, 7.487, 16.398], [9.805, 3.221, 14.894], [1.278, 7.001, 13.884], [3.416, 0.203, 15.708], [7.494, 7.24, 18.54], [7.006, 0.54, 15.881], [5.128, 0.434, 15.486], [8.314, 4.773, 12.703], [8.124, 5.834, 19.356], [2.579, 6.093, 13.822], [4.388, 7.606, 18.473], [2.31, 10.299, 14.402], [6.751, 4.323, 15.353], [0.44, 7.314, 16.782]]}, "run_times": ["melt and quench of 2 cells with the learned potential PET-MAD, 64 runs (169 atoms): 4,422 to 5,879 s each on 4 vCPUs (AMD EPYC).", "r²SCAN relaxation, 128 runs (169 atoms): 109 to 1,428 s each on 16 vCPUs (AMD EPYC, Intel Xeon).", "HSE06 single point, 4 runs (169 atoms): 686 to 1,022 s each on 16 vCPUs (AMD EPYC)."]}